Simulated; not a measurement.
{"formula": "Ho3InS6", "space_group": "Pnnm", "property": "electric field gradients and quadrupole couplings", "method": {"name": "r²SCAN", "program": "our DFT code", "known_error": "In our tests on 74 crystals, 83 quadrupole couplings of various elements lay typically 10% from the measured ones, and within 25% four times in five, though small ones can be far off."}, "notes": ["The gradients are for atoms at rest. Vzz is the tensor's principal value of largest size. A coupling is the size of eQVzz/h, for the isotope's tabulated quadrupole moment Q (Stone, IAEA, INDC(NDS)-0833, 2021). A site's number counts its element's sites in the structure's order.", "Spin–orbit coupling is left out, which can move the gradients at and beside In. In our tests it moved some heavy elements' by next to nothing, and Bi's in Bi₂Se₃ by over half.", "Any hyperfine field from the 4f moments of Ho is left out.", "The remaining notes are on the crystal's structure and ground state.", "Ho is calculated as trivalent, with its 4f electrons held in the core, so their moment and levels are left out. Its PAW file is pslibrary's, regenerated with an added f projector that was set by agreement with VASP.", "The gap in r²SCAN is typically 20 to 30% too narrow, by our tests."], "caution": "Some of these results are doubtful; see the notes after them.", "values": {"sites": {"Ho1": {"Vzz_1e21_V_per_m2": null}, "Ho2": {"Vzz_1e21_V_per_m2": null}, "Ho3": {"Vzz_1e21_V_per_m2": null}, "In1": {"Vzz_1e21_V_per_m2": -17.7, "asymmetry": 0.0, "Vzz_axis": "towards a neighbouring S", "isotope": "115In", "quadrupole_coupling_size_MHz": 330, "highest_NQR_line_MHz": 55.1}, "In2": {"Vzz_1e21_V_per_m2": -1.27, "asymmetry": 0.56, "Vzz_axis": "along c", "isotope": "115In", "quadrupole_coupling_size_MHz": 23.7, "highest_NQR_line_MHz": 3.85}, "S1": {"Vzz_1e21_V_per_m2": 6.34, "asymmetry": 0.11, "isotope": "33S", "quadrupole_coupling_size_MHz": 10.6, "highest_NQR_line_MHz": 5.33}, "S2": {"Vzz_1e21_V_per_m2": -2.5, "asymmetry": 0.3, "isotope": "33S", "quadrupole_coupling_size_MHz": 4.2, "highest_NQR_line_MHz": 2.13}, "S3": {"Vzz_1e21_V_per_m2": -2.22, "asymmetry": 0.49, "isotope": "33S", "quadrupole_coupling_size_MHz": 3.72, "highest_NQR_line_MHz": 1.94}, "S4": {"Vzz_1e21_V_per_m2": 0.8, "asymmetry": 0.18, "isotope": "33S", "quadrupole_coupling_size_MHz": 1.35, "highest_NQR_line_MHz": 0.677}, "S5": {"Vzz_1e21_V_per_m2": -4.54, "asymmetry": 0.37, "isotope": "33S", "quadrupole_coupling_size_MHz": 7.61, "highest_NQR_line_MHz": 3.89}, "S6": {"Vzz_1e21_V_per_m2": -2.32, "asymmetry": 0.4, "isotope": "33S", "quadrupole_coupling_size_MHz": 3.89, "highest_NQR_line_MHz": 2.0}}}, "structure": {"cell": {"a": 13.423, "b": 16.407, "c": 3.82}, "sites": [["Ho", "4g", 0.2491, 0.1073, 0], ["Ho", "4g", 0.3103, 0.854, 0], ["Ho", "4g", 0.4612, 0.2754, 0], ["In", "2a", 0, 0, 0], ["In", "2c", 0, 0.5, 0], ["S", "4g", 0.1116, 0.8817, 0], ["S", "4g", 0.1127, 0.254, 0], ["S", "4g", 0.1821, 0.7129, 0], ["S", "4g", 0.1928, 0.4792, 0], ["S", "4g", 0.4034, 0.5871, 0], ["S", "4g", 0.4802, 0.1052, 0]], "relaxed_in": "r²SCAN", "starting_structure": "a calculated one from the Materials Project"}, "ground_state": {"method": "r²SCAN", "program": "our DFT code", "energy_above_hull_meV_per_atom": 14, "magnetic_order_without_4f_moments": "none"}, "notes_on_the_results": {"notes": ["In 10²¹ V/m², Vzz comes out as −9.39 (asymmetry 0.66) at Ho1, −8.85 (asymmetry 0.19) at Ho2 and +7.42 (asymmetry 0.70) at Ho3. That isn't given as a value, since the 4f electrons are frozen as a round shell, which leaves out their own gradient.", "By Löwdin's projections, In1's p orbital along the axis of Vzz holds 0.58 electrons, and the two across it 0.50 each on average; In2's p orbital along the axis of Vzz holds 0.54 electrons, and the two across it 0.54 each on average. These counts move charge from anions to cations, so they compare only between sites with like neighbours, and to about 0.03 electron. In our tests an imbalance of under 0.2 electron followed the gradient poorly.", "The remaining notes are on the crystal's structure and ground state.", "The crystal's relaxation began in space group P2_12_12 with 40 atoms in the primitive cell, and ended within 0.03 Å of the higher symmetry of space group Pnnm."]}, "run_times": {"this_property": ["Our DFT code, r²SCAN single point with electric field gradients (40 atoms, 60 k-points): 23 s on 16 vCPUs (AMD EPYC).", "Our DFT code, r²SCAN single point (40 atoms, 60 k-points): 38 s on 16 vCPUs (AMD EPYC).", "Together these used 16 vCPU-minutes."]}}